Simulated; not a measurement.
{"formula": "RuP3", "space_group": "P-1", "property": "point defect", "of": {"defect": "O on P's site", "site": ["P", "2i", 0.1825, 0.0519, 0.9409]}, "method": {"name": "HSE06 supercell at one k-point, with the atoms held where r²SCAN left them after a search in PBEsol, and corrected for its size", "program": "VASP 6.6.1, with our DFT code for the band gap and the permittivities, and pydefect 0.10.1 for the correction", "known_error": "Twenty donors' levels were 0.13 eV from measured ones on average, but the eight deeper than 0.1 eV were 0.3 off and the worst 1.2."}, "notes": ["Only the nearest neighbours are listed, so longer bonds may be left out.", "The remaining notes are on the crystal's structure and ground state.", "The gap in r²SCAN is typically 20 to 30% too narrow, by our tests."], "caution": "Some of these results are doubtful; see the notes after them.", "structure": {"cell": {"a": 5.895, "b": 5.953, "c": 8.118, "alpha": 68.66, "beta": 70.26, "gamma": 72.78}, "sites": [["Ru", "2i", 0.2232, 0.3664, 0.0437], ["Ru", "2i", 0.2726, 0.0699, 0.6278], ["P", "2i", 0.1604, 0.7815, 0.3424], ["P", "2i", 0.1774, 0.6619, 0.7658], ["P", "2i", 0.1825, 0.0519, 0.9409], ["P", "2i", 0.3068, 0.4713, 0.5521], ["P", "2i", 0.3297, 0.0814, 0.3195], ["P", "2i", 0.3476, 0.6832, 0.0855]], "relaxed_in": "r²SCAN", "starting_structure": "a calculated one from the Materials Project"}, "values": {"host_band_gap_eV": 1.93, "stable_charges": [1, 0], "further_charges_may_be_stable": true, "transition_levels": [{"charges": "+1/0", "above_valence_band_eV": 1.19, "below_conduction_band_eV": 0.74}]}, "ground_state": {"method": "r²SCAN", "program": "our DFT code", "energy_above_hull_meV_per_atom": 0, "magnetic_order": "none"}, "notes_on_the_results": {"notes": ["Charges from +1 to −1 were calculated, in a supercell of 64 atoms whose images lie 9.5 Å apart. There, at one mean-value k-point, away from Γ, VASP relaxed 13 defect structures with PBEsol, and then, with r²SCAN, the best at each charge that the defect held. A relaxation stops, often at its first step in the second functional, once it is predicted to gain under 4 meV more in the first or 8 meV in the second, and that gain is counted. One that runs out of steps may have up to 50 meV left. The size correction (after Kumagai and Oba) uses a static permittivity of 20 to 21 by axis. Of three sites it is on the one that is lowest at a charge of +1, by 0.22 and 1.05 eV in PBEsol. Its other charges were started only there, and on another site its levels may differ. Of the six sites that P has, only three were calculated.", "VASP then ran HSE06 on three of the defect's structures and on the perfect cell, with the atoms held. Those are the states that were stable in r²SCAN or might become so, and the hybrid hasn't tested any other charge. The valence-band top is the perfect cell's highest level, moved by r²SCAN's step from its k-point to the true top, and the gap of 1.9 eV is HSE06's by our DFT code.", "A charge of −1 isn't counted, since its last carriers may belong to the host, and stay near the defect only in so small a cell. But it may be a real state of the defect.", "As the Fermi level rises through the gap, the defect's charge seems to go from +1 to 0, then −1. (+1/0) lies 1.19 eV above the valence-band top and 0.74 eV below the conduction-band bottom. (0/−1) isn't settled, and came out 1.51 eV above the valence-band top and 0.42 eV below the conduction-band bottom.", "Counting from the valence-band top, the study from r²SCAN's energies, in the same gap, has (+1/0) at 1.28 eV.", "At a charge of +1, it has 2 P at 1.76 to 1.80 Å and 1 Ru at 2.46 Å, where P had 2 P at 2.18 to 2.21 Å and 2 Ru at 2.40 Å (of which 1 Ru is now 2.93 Å away), and lies 0.5 Å off the site. At a charge of 0, with one unpaired electron and 51% of the atoms' spin on one Ru, it has 2 P at 1.74 Å, where P had 2 P at 2.18 to 2.21 Å and 2 Ru at 2.40 Å (of which 2 Ru are now 2.70 to 2.88 Å away), and lies 0.6 Å off the site. At a charge of −1, it has 2 P at 1.70 to 1.73 Å, where P had 2 P at 2.18 to 2.21 Å and 2 Ru at 2.40 Å (of which 2 Ru are now 2.84 to 2.87 Å away), and lies 0.6 Å off the site.", "At a charge of −1 the extra electrons spread widely from each of the search's usual starting structures that settled in PBEsol, whose conduction band lies too low. So four distorted starting structures were relaxed again at a k-point where that band lies 0.12 eV higher. The lowest structure that kept those electrons localised gave no such state back at the usual k-point, with its atoms held. A DX centre isn't ruled out."]}, "run_times": {"this_property": ["Our DFT code, r²SCAN single point (16 atoms, 48 k-points): 12 s on 4 vCPUs (AMD EPYC).", "Our DFT code, HSE06 single point with band energies (16 atoms, 75 k-points, bands at 5 k-points): 6.0 min on 16 vCPUs (AMD EPYC).", "Our DFT code, r²SCAN single point with band energies (16 atoms, 75 k-points, bands at 4 k-points): 7 s on 16 vCPUs (AMD EPYC).", "Our DFT code, r²SCAN DFPT Γ-point phonons, permittivity and Born charges with their ground state (16 atoms, 112 k-points, further k-points of its own for the field's response): 2.4 min on 16 vCPUs (AMD EPYC).", "pydefect, finite-size charge corrections, 15 runs: 2 to 3 s each on 4 vCPUs (AMD EPYC), summing to 39 s.", "Its runs, timed or not, include those on the perfect crystal, and the semilocal search for the defect's structures."]}}